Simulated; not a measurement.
{"title": "Dissociative adsorption, on bare hexagonal La₂O₃(0001): HfCl₄ dissociates at its bond to Cl", "sort": "dissociative adsorption", "process": "Steps of this sort occur in chemical vapour and atomic layer deposition. These molecules and this surface are one of many combinations that were calculated for comparison, and need not be a working process.", "equation": "HfCl₄ → HfCl₃* + Cl*", "notation": "A star marks what is bound to the surface.", "surface": "bare hexagonal La₂O₃(0001)", "molecules": ["HfCl₄, hafnium tetrachloride"], "series": [{"series": "on several surfaces: HfCl₄ dissociates at its bond to Cl", "what_changes": "the surface", "here": "bare hexagonal La₂O₃(0001)"}, {"series": "on bare hexagonal La₂O₃(0001): MCl₄ dissociates at its bond to Cl", "what_changes": "the central atom M", "here": "Hf"}, {"series": "on bare hexagonal La₂O₃(0001): HfL₄ dissociates at its bond to L", "what_changes": "the ligand L", "here": "Cl"}], "method": {"slab": "The slab was cut from the bulk crystal, with 2 layers of five planes, of which the lowest is held. Its back is bare and relaxed. The cell has r²SCAN+rVV10's own lattice constants. For this record DFT relaxed all but the 45 held atoms of the slab's 90 (La₃₆O₅₄), in a periodic cell of 11.79 by 11.79 Å at 120° (1.20 nm²) that is 27.5 Å high.", "dft": "Plane-wave PAW DFT in our DFT code, with a cutoff of 540 eV (around which the plane waves fade out), the Γ point alone, Gaussian smearing of 0.01 eV and a dipole correction. Each gas is one molecule in a box, at the same cutoff. Structures were converged on r²SCAN+rVV10's own forces, to 0.03 eV/Å unless a doubt says otherwise, by our optimiser, in which a learned potential only chooses the next point. Each energy is then a single point with a search for lower electronic states, magnetic ones included. The values in HSE06-D3(BJ), rev-vdW-DF2, RPBE and ωB97M-V are such single points on r²SCAN+rVV10's structures, and not those methods' own minima or saddles. RPBE has no dispersion term, so can put a state that dispersion binds, as it does a large adsorbed molecule, far too high.", "search": "Paths were searched with the potential PET-MAD (PET-MAD-S 1.6, learned from r²SCAN without spin), with D3(BJ) added. From 4 choices of reacting atoms it relaxed 219 poses with the bonds half made, tried to climb from 31 of them to saddles, and drove the bonds from 20 other starts, and found 22 paths, repeats included. The choices were of these sorts: with the molecule's Hf brought to an O atom bonded to three La, and its Cl to a La atom bonded to six O, across the bond between those; with the molecule's Hf brought to an O atom bonded to six La, and its Cl to a La atom bonded to six O, across the bond between those. A second learned potential made 143 further searches for saddles and relaxed 200 poses of the adsorbed gas. The path that is given began as the second potential's proposal. 5 of the lowest paths were then tried in DFT. The record gives one that runs downhill from the gas if there is one, and otherwise the lowest, preferring those without side reactions. Each saddle has a negative curvature in DFT, and was followed down on both sides. A lower path, or another reaction altogether, may exist. Any barrier between the gas and the path's start wasn't searched for in DFT.", "zero_point_terms": "They are harmonic, from the vibrations of 14 atoms at and around the reacting bonds, with all the others held. Each is for r²SCAN+rVV10's own states, and needn't suit a method whose value is between others. ", "warnings": "The optimiser's points go through the program's interface for dynamics, which can warn of a trajectory's energy whenever the search jumps to an unrelated structure. A real change of electronic state at a given structure shows against its single point, and is then listed as a doubt."}, "known_errors": ["This sort of step missed our check against measurements. Against 2 measured activation energies of water's and methanol's sticking on Si(001), with zero-point terms added, r²SCAN+rVV10 was off by 0.45 eV on average (123% of their mean size), and too low in each. On the same structures the error was 0.27 eV (74%) in HSE06-D3(BJ), 0.33 eV (92%) in rev-vdW-DF2, 0.15 eV (40%) in RPBE. An apparent activation energy of sticking is only a rough measure of the saddle's energy from the gas. No precursor was checked.", "In 97 random steps of this kind, searched with one potential, a second search with twice the tries found a path more than 0.1 eV lower, or one with no barrier, in 16, where barriers averaged 0.9 eV. Three slower ones hadn't ended, and neither search can find a mechanism that wasn't among its routes.", "On our structures, mostly of non-metals, VASP's single points repeated 133 of r²SCAN+rVV10's barriers to 0.008 eV on average (1% of their mean size), and 159 reaction energies to 0.012 eV (1%). A finer k-mesh moved such values by under 0.01 eV on average (under 1%), and by 0.17 eV at most.", "Energies are electronic ones, extrapolated to no smearing, with no zero-point, thermal or entropy terms and no spin–orbit coupling. They hold for this slab and coverage, and the slab's size wasn't varied for this case."], "doubts": ["Some of these results are doubtful; see the notes after them."], "reacting_bonds": {"site_and_mechanism": "with the molecule's Hf brought to an O atom bonded to three La, and its Cl to a La atom bonded to six O, across the bond between those", "bonds_to_form": ["Hf91–O90", "Cl93–La78"], "bonds_to_break": ["Hf91–Cl93"], "bonds_free_to_break_or_stay": ["O90–La78"]}, "outcome": "One saddle was found on the path.", "values": [{"quantity": "barrier", "definition": "The energy of the saddle less that of the path's start.", "eV": {"r²SCAN+rVV10": 0.71, "HSE06-D3(BJ)": 0.68, "rev-vdW-DF2": 0.6, "RPBE": 0.32, "ωB97M-V": 0.81}, "agreement": "The slab's 4 methods with dispersion span 0.21 eV, or 30% of r²SCAN+rVV10's value.", "zero_point_term_to_add_eV": {"r²SCAN+rVV10": 0.0}}, {"quantity": "saddle's energy from the gas", "definition": "The energy of the saddle less that of the reactants apart. It's negative where the saddle lies below the gas's level.", "eV": {"r²SCAN+rVV10": -2.17, "HSE06-D3(BJ)": -2.65, "rev-vdW-DF2": -1.8, "RPBE": -0.65, "ωB97M-V": -2.17}, "agreement": "The slab's 4 methods with dispersion agree on the sign, and span 0.85 eV, or 39% of r²SCAN+rVV10's value. RPBE, without dispersion, has the same sign as r²SCAN+rVV10.", "zero_point_term_to_add_eV": {"r²SCAN+rVV10": 0.05}}, {"quantity": "reverse barrier", "definition": "The energy of the saddle less that of the path's end.", "eV": {"r²SCAN+rVV10": 0.03, "HSE06-D3(BJ)": 0.04, "rev-vdW-DF2": 0.04, "RPBE": 0.04, "ωB97M-V": 0.03}, "agreement": "The slab's 4 methods with dispersion span 0.01 eV.", "zero_point_term_to_add_eV": {"r²SCAN+rVV10": 0.0}}, {"quantity": "adsorption energy", "definition": "The energy of the path's start less that of the reactants apart. It's negative where the gas binds, before it reacts. Only places near the reacting sites were searched.", "eV": {"r²SCAN+rVV10": -2.88, "HSE06-D3(BJ)": -3.34, "rev-vdW-DF2": -2.39, "RPBE": -0.97, "ωB97M-V": -2.98}, "agreement": "The slab's 4 methods with dispersion agree on the sign, and span 0.95 eV, or 33% of r²SCAN+rVV10's value. RPBE, without dispersion, has the same sign as r²SCAN+rVV10.", "zero_point_term_to_add_eV": {"r²SCAN+rVV10": 0.04}}, {"quantity": "reaction energy", "definition": "The energy of the path's end less that of the reactants apart. It's negative where the step releases energy. The product is the minimum in which this path ends, and may not be the lowest.", "eV": {"r²SCAN+rVV10": -2.21, "HSE06-D3(BJ)": -2.69, "rev-vdW-DF2": -1.84, "RPBE": -0.68, "ωB97M-V": -2.19}, "agreement": "The slab's 4 methods with dispersion agree on the sign, and span 0.85 eV, or 38% of r²SCAN+rVV10's value. RPBE, without dispersion, has the same sign as r²SCAN+rVV10.", "zero_point_term_to_add_eV": {"r²SCAN+rVV10": 0.04}}, {"quantity": "reaction energy to the lowest product found", "definition": "The same equation's energy, to the lowest product of a separate search over sites and conformers, which a learned potential proposed and DFT relaxed. No path to that product was calculated. This case's series take this value. Its route or site, before it relaxed: with the molecule's Hf brought to an O atom bonded to three La, and its Cl to a La atom bonded to six O, across the bond between those. In it La78 is bonded to O86, O87, O69, O72, O90, O70 and Cl93; O90 is bonded to Hf91, La79 and La78; Hf91 is bonded to O90, O88, Cl92, Cl94 and Cl95; Cl93 is bonded to La75, La74 and La78. The surface has also rebuilt (La55–O82, La56–O83 and La60–O87 formed, and O65–La74 parted), which the value includes.", "eV": {"r²SCAN+rVV10": -3.07, "HSE06-D3(BJ)": -3.61, "rev-vdW-DF2": -2.53, "RPBE": -1.12, "ωB97M-V": -3.04}, "agreement": "The slab's 4 methods with dispersion agree on the sign, and span 1.08 eV, or 35% of r²SCAN+rVV10's value. RPBE, without dispersion, has the same sign as r²SCAN+rVV10."}], "rate_constants": {"about": "log₁₀ of rates in s⁻¹ over one saddle at one site, by harmonic transition-state theory. Each takes its method's energies, and r²SCAN+rVV10's quantum vibrations of the atoms that the zero-point terms cover, with those under 50 cm⁻¹ raised to that. The spread is that of the methods with dispersion. It isn't the whole error, since tunnelling, other paths, anharmonic motion and the other atoms' entropy are left out. None is given where a barrier is too low for the theory, or from a molecule that the method binds by under 3kT. They haven't been checked against measurements, and aren't rates of growth or etching.", "tables": [{"of": "From the path's start over the saddle. The molecule can desorb instead, so this doesn't rank gases by how readily they react. ", "rates": [{"celsius": 100, "log10_per_second": {"r²SCAN+rVV10": 2.8, "HSE06-D3(BJ)": 3.1, "rev-vdW-DF2": 4.3, "RPBE": 8.0, "ωB97M-V": 1.4}, "spread_in_decades": 2.9}, {"celsius": 200, "log10_per_second": {"r²SCAN+rVV10": 4.8, "HSE06-D3(BJ)": 5.0, "rev-vdW-DF2": 6.0, "RPBE": 8.9, "ωB97M-V": 3.7}, "spread_in_decades": 2.3}, {"celsius": 300, "log10_per_second": {"r²SCAN+rVV10": 6.1, "HSE06-D3(BJ)": 6.3, "rev-vdW-DF2": 7.1, "RPBE": 9.5, "ωB97M-V": 5.2}, "spread_in_decades": 1.9}, {"celsius": 400, "log10_per_second": {"r²SCAN+rVV10": 7.1, "HSE06-D3(BJ)": 7.2, "rev-vdW-DF2": 7.9, "RPBE": 9.9, "ωB97M-V": 6.3}, "spread_in_decades": 1.6}]}, {"of": "Backwards from the path's end over the saddle. ", "rates": [{"celsius": 100, "log10_per_second": {"r²SCAN+rVV10": 11.5, "HSE06-D3(BJ)": 11.5, "rev-vdW-DF2": 11.4, "RPBE": 11.5, "ωB97M-V": null}}, {"celsius": 200, "log10_per_second": {"r²SCAN+rVV10": 11.6, "HSE06-D3(BJ)": 11.6, "rev-vdW-DF2": 11.5, "RPBE": 11.6, "ωB97M-V": null}}, {"celsius": 300, "log10_per_second": {"r²SCAN+rVV10": 11.7, "HSE06-D3(BJ)": 11.7, "rev-vdW-DF2": 11.6, "RPBE": 11.7, "ωB97M-V": null}}, {"celsius": 400, "log10_per_second": {"r²SCAN+rVV10": 11.7, "HSE06-D3(BJ)": 11.7, "rev-vdW-DF2": 11.7, "RPBE": 11.7, "ωB97M-V": null}}]}]}, "states": {"about": "All of these are r²SCAN+rVV10's, unless a key names another method. An atom's number is its place in the cell, and a bonded neighbour is any atom within about 1.3 times the sum of the covalent radii, which at a saddle can be a mere contact. Energies count from the surface before the step, with any arriving gas far away. An imaginary wavenumber is from DFT's curvature along a direction that the optimiser's model gave, so its size is a lower limit. A slab's gap and edges are those of the whole thin slab at its k-points, surface states and underside included, so they aren't the material's own. Where a molecule has no bound empty level, its LUMO is a state of its box. The dipole is the whole cell's, and is positive where its positive end is on top.", "in_order": [{"state": "the surface before the step", "is": "a minimum", "lengths_Å": {"O90–La78": 2.35}, "bonded_neighbours_Å": {"La78": "O87 2.35, O90 2.35, O86 2.35, O69 2.72, O70 2.72, O72 2.72", "O90": "La79 2.35, La78 2.35, La81 2.35"}, "bader_charges_e": {"La78": 2.09, "O90": -1.38}, "gap_eV": {"r²SCAN+rVV10": 4.46, "HSE06-D3(BJ)": 5.39}, "band_edges_from_the_vacuum_eV": {"r²SCAN+rVV10": {"highest_filled": -5.81, "lowest_empty": -1.34}, "HSE06-D3(BJ)": {"highest_filled": -6.44, "lowest_empty": -1.05}}, "dipole_e_Å": 0.01}, {"state": "the arriving gas", "is": "a molecule of HfCl₄", "lengths_Å": {"Hf91–Cl93": 2.3}, "bonded_neighbours_Å": {"Hf91": "Cl93 2.30, Cl92 2.30, Cl94 2.30, Cl95 2.30", "Cl93": "Hf91 2.30"}, "bader_charges_e": {"Hf91": 2.39, "Cl93": -0.6}, "homo_lumo_gap_eV": {"r²SCAN+rVV10": 5.88, "HSE06-D3(BJ)": 6.82}}, {"state": "the path's start", "is": "a minimum", "energy_eV": -2.88, "lengths_Å": {"Hf91–O90": 1.88, "Cl93–La78": 3.22, "Hf91–Cl93": 2.43, "O90–La78": 2.56}, "bonded_neighbours_Å": {"La78": "O86 2.29, O87 2.29, O90 2.56, O69 2.63, O72 2.66, O70 2.69, Cl93 3.22", "O90": "Hf91 1.88, La79 2.56, La78 2.56, La81 2.62", "Hf91": "O90 1.88, Cl92 2.42, Cl95 2.43, Cl93 2.43, Cl94 2.45", "Cl93": "Hf91 2.43, La78 3.22"}, "bader_charges_e": {"La78": 2.09, "O90": -1.3, "Hf91": 2.46, "Cl93": -0.7, "sum over the atoms from the gas": -0.33}, "gap_eV": {"r²SCAN+rVV10": 3.99, "HSE06-D3(BJ)": 4.99}, "dipole_e_Å": -0.6, "other_bonds_since_the_reactants": "La76–Cl94, La79–Cl95 and La81–Cl92 formed"}, {"state": "the saddle", "is": "a saddle", "energy_eV": -2.17, "lengths_Å": {"Hf91–O90": 1.86, "Cl93–La78": 3.0, "Hf91–Cl93": 4.01, "O90–La78": 2.54}, "angles_deg": {"Cl93–Hf91–O90": 78, "La78–O90–Hf91": 122, "Hf91–Cl93–La78": 65, "O90–La78–Cl93": 94}, "imaginary_wavenumber_per_cm": 24, "bonded_neighbours_Å": {"La78": "O86 2.29, O87 2.34, O90 2.54, O69 2.56, O72 2.57, O70 2.92, Cl93 3.00", "O90": "Hf91 1.86, La78 2.54, La79 2.72", "Hf91": "O90 1.86, Cl92 2.32, Cl95 2.34, Cl94 2.37", "Cl93": "La75 2.99, La78 3.00, La74 3.17"}, "bader_charges_e": {"La78": 2.09, "O90": -1.3, "Hf91": 2.42, "Cl93": -0.77, "sum over the atoms from the gas": -0.3}, "gap_eV": {"r²SCAN+rVV10": 3.79, "HSE06-D3(BJ)": 4.76}, "dipole_e_Å": -0.45, "other_bonds_since_the_reactants": "La60–O87, La74–Cl93, La75–Cl93, La76–Cl94 and La79–Cl95 formed, and La81–O90 parted"}, {"state": "the path's end", "is": "a minimum", "energy_eV": -2.21, "lengths_Å": {"Hf91–O90": 1.86, "Cl93–La78": 3.17, "Hf91–Cl93": 4.75, "O90–La78": 2.7}, "bonded_neighbours_Å": {"La78": "O86 2.29, O87 2.34, O69 2.43, O72 2.60, O90 2.70, O70 2.93, Cl93 3.17", "O90": "Hf91 1.86, La78 2.70, La81 2.72, La79 2.76", "Hf91": "O90 1.86, Cl92 2.33, Cl95 2.33, Cl94 2.35", "Cl93": "La75 2.92, La74 3.03, La78 3.17"}, "bader_charges_e": {"La78": 2.09, "O90": -1.3, "Hf91": 2.4, "Cl93": -0.77, "sum over the atoms from the gas": -0.31}, "gap_eV": {"r²SCAN+rVV10": 3.61, "HSE06-D3(BJ)": 4.58}, "dipole_e_Å": -0.32, "other_bonds_since_the_reactants": "La56–O83, La60–O87, La74–Cl93 and La75–Cl93 formed"}]}, "structures": {"about": "Positions in Å of the reacting groups and the atoms that hold them, with the vacuum along +z. The slab is periodic in its plane, so two bonded atoms may be printed a cell apart. The minima and saddles are r²SCAN+rVV10's.", "the path's start": "O69 -0.04 6.78 14.13; O70 2.07 10.15 14.21; O72 3.98 6.99 14.23; La74 -0.05 4.56 15.59; La75 -2.01 7.92 15.63; La76 0.04 11.32 15.78; La78 1.87 7.85 15.60; La79 3.95 11.46 15.60; La81 5.94 7.91 15.73; O86 1.95 5.59 15.98; O87 -0.05 9.02 16.08; O90 3.81 9.14 16.65; Hf91 3.64 9.23 18.52; Cl92 5.69 8.05 18.97; Cl93 2.33 7.20 18.72; Cl94 1.51 10.45 18.67; Cl95 4.73 11.39 18.73", "the saddle": "O69 0.13 6.58 14.12; O70 2.30 10.34 14.17; O72 3.99 7.07 14.31; La74 0.02 4.62 15.79; La75 -2.03 7.97 15.72; La76 0.04 11.45 15.69; La78 1.86 7.81 15.55; La79 3.96 11.49 15.63; La81 5.97 7.90 15.70; O86 2.09 5.59 16.10; O87 -0.04 9.16 15.36; O90 3.34 9.24 17.03; Hf91 2.81 9.76 18.74; Cl92 3.31 8.03 20.20; Cl93 -0.03 7.10 17.77; Cl94 0.55 10.49 18.72; Cl95 4.23 11.59 19.09", "the path's end": "O69 0.31 6.66 14.16; O70 2.27 10.30 14.21; O72 3.89 7.01 14.30; La74 0.06 4.62 15.74; La75 -2.09 7.99 15.65; La76 0.04 11.45 15.71; La78 1.83 7.81 15.67; La79 3.96 11.49 15.62; La81 5.92 7.91 15.70; O86 2.09 5.61 16.30; O87 -0.07 9.16 15.46; O90 3.82 9.08 16.98; Hf91 3.46 9.48 18.76; Cl92 4.22 7.69 20.03; Cl93 -0.38 6.86 17.74; Cl94 1.14 9.85 18.70; Cl95 4.58 11.49 19.08"}, "notes_on_the_results": {"doubts": ["Another proposed path, which might be lower, came to nothing in DFT. A fragment took another site first.", "At the saddle none of the step's own bonds is clearly forming or breaking: each is either well beyond a bond's length or little changed by the unstable mode, in which O83 moves most. So it's either a very loose saddle or that of another motion on the way, such as a group's turning. Values that rest on it are this path's, and a better path may lie lower."]}, "run_times": ["search for the step's paths with the learned potential PET-MAD and D3(BJ) (95 atoms): 6,814 s on 16 vCPUs (AMD EPYC).", "first guesses at the step's saddles with the learned potential PET-MAD and D3(BJ) (95 atoms): 437 s on 16 vCPUs (AMD EPYC).", "searches for saddles and their ends with a learned potential, and not DFT, 3 runs (95 atoms): 22 to 215 s each on one shared H100.", "turning groups about their bonds, with no energies: 2 s on 4 vCPUs (AMD EPYC).", "relaxations with a learned potential, and not DFT, 2 runs (95 atoms): 27 to 64 s each on one shared H100.", "checks of the proposed structures with the learned potential PET-MAD and D3(BJ), 2 runs (95 atoms): 20 to 1,362 s each on 8 vCPUs (AMD EPYC).", "r²SCAN+rVV10 relaxation in our DFT code, with the learned potential PET-MAD choosing the steps, 6 runs (90 to 95 atoms): 32 to 134 s each on 16 vCPUs (AMD EPYC, Intel Xeon, Intel Xeon 6975P-C).", "r²SCAN+rVV10 single point in our DFT code, with a search for lower electronic states, 9 runs (90 to 95 atoms): 53 to 169 s each on 16 vCPUs (AMD EPYC, Intel Xeon, Intel Xeon 6975P-C).", "r²SCAN+rVV10 relaxation of a molecule in our DFT code, with the learned potential PET-MAD choosing the steps (5 atoms): 17 s on 8 vCPUs (AMD EPYC).", "r²SCAN+rVV10 single point of a molecule in our DFT code, with a search for lower electronic states (5 atoms): 31 s on 8 vCPUs (AMD EPYC).", "r²SCAN+rVV10 search for saddles and their ends in our DFT code, with the learned potential PET-MAD choosing the steps (95 atoms): 3,944 s on 16 vCPUs (AMD EPYC).", "search for the lowest product with the learned potential PET-MAD and D3(BJ) (95 atoms): 522 s on 16 vCPUs (AMD EPYC).", "rev-vdW-DF2 single point in our DFT code, with a search for lower electronic states, 2 runs (90 to 95 atoms): 35 to 65 s each on 16 vCPUs (AMD EPYC).", "RPBE single point in our DFT code, with a search for lower electronic states, 2 runs (90 to 95 atoms): 32 to 85 s each on 16 vCPUs (AMD EPYC).", "HSE06-D3(BJ) single point in our DFT code, with a search for lower electronic states (95 atoms): 474 s on 16 vCPUs (AMD EPYC).", "ωB97M-V single point in our DFT code, with a search for lower electronic states (95 atoms): 1,161 s on 16 vCPUs (AMD EPYC).", "rev-vdW-DF2 single point of a molecule in our DFT code, with a search for lower electronic states (5 atoms): 22 s on 8 vCPUs (AMD EPYC).", "RPBE single point of a molecule in our DFT code, with a search for lower electronic states (5 atoms): 8 s on 8 vCPUs (AMD EPYC).", "HSE06-D3(BJ) single point of a molecule in our DFT code, with a search for lower electronic states (5 atoms): 24 s on 8 vCPUs (AMD EPYC).", "ωB97M-V single point of a molecule in our DFT code, with a search for lower electronic states (5 atoms): 49 s on 8 vCPUs (AMD EPYC).", "HSE06-D3(BJ) single point in our DFT code, with a search for lower electronic states (90 atoms): 16 s on one H200.", "ωB97M-V single point in our DFT code, with a search for lower electronic states (90 atoms): 31 s on one H200.", "rev-vdW-DF2 single points on 3 structures in our DFT code, with a search for lower electronic states (95 atoms): 283 s on 16 vCPUs (Intel Xeon).", "RPBE single points on 3 structures in our DFT code, with a search for lower electronic states (95 atoms): 370 s on 16 vCPUs (Intel Xeon).", "HSE06-D3(BJ) single points on 3 structures in our DFT code, with a search for lower electronic states (95 atoms): 942 s on 16 vCPUs (Intel Xeon).", "ωB97M-V single points on 3 structures in our DFT code, with a search for lower electronic states (95 atoms): 2,537 s on 16 vCPUs (AMD EPYC).", "r²SCAN+rVV10 force constants by finite differences in our DFT code, 4 runs (90 to 95 atoms): 365 to 1,408 s each on 16 vCPUs (AMD EPYC, Intel Xeon).", "r²SCAN+rVV10 force constants by finite differences in our DFT code (5 atoms): 82 s on 8 vCPUs (AMD EPYC)."]}